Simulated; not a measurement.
{"formula": "Ti3RhIr2Ga3", "space_group": "P-62m", "property": "Bader charges", "method": {"name": "r²SCAN, with Bader's analysis of the density", "program": "our DFT code", "known_error": "In our tests on over 100 crystals, our DFT code's and VASP's mean charges of an element differed by 0.01 e in the median, and by about 0.3 e at most, in perchlorates, where our DFT code's match a calculation with all the electrons."}, "notes": ["A Bader charge is not an oxidation state: in a salt it's usually smaller, and in an alloy it also counts how the atoms share the space.", "Our own script averages the atoms' charges, and gives any maximum of the density on a bond between two like atoms of a non-metal or metalloid to those atoms.", "Electrons between the atoms, as in an electride, count as an atom's unless the density has a maximum there.", "The values leave out spin–orbit coupling."], "structure": {"cell": {"a": 7.227, "c": 2.965}, "sites": [["Ti", "3f", 0.3807, 0, 0], ["Rh", "1a", 0, 0, 0], ["Ir", "2d", "1/3", "2/3", 0.5], ["Ga", "3g", 0.7133, 0, 0.5]], "relaxed_in": "r²SCAN", "starting_structure": "a calculated one from the Open Quantum Materials Database"}, "values": {"mean_charges_e": {"Ti": 1.49, "Rh": -1.18, "Ir": -1.78, "Ga": 0.1}, "mean_basin_volumes_Å3": {"Ti": 9.7, "Rh": 18.8, "Ir": 22.2, "Ga": 13.9}}, "ground_state": {"method": "r²SCAN", "program": "our DFT code", "energy_above_hull_meV_per_atom": 0, "magnetic_order": "none"}, "run_times": {"this_property": ["Our DFT code, r²SCAN single point with Bader charges (9 atoms, 833 k-points): 39 s on 4 vCPUs (AMD EPYC)."]}}